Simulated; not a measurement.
{"formula": "Cs2KInCl6", "space_group": "Fm-3m", "property": "effective masses", "method": {"name": "r²SCAN+rVV10 without spin–orbit coupling or phonons, as the bare bands' conductivity masses, averaged over each edge's carriers at 300 K", "program": "The DFT code and BoltzTraP2 26.3.1", "known_error": "We have no test on bands as narrow as its holes', whose masses depend strongly on the functional, and whose real carriers often hop as small polarons, while in our tests the electrons' masses of 12 semiconductors were 8% off HSE06's."}, "notes": ["The distance to the next band is the least at one k-point, among the states within 0.1 eV of the edge.", "Spin–orbit coupling splits a degenerate valence top, and in our tests on nine cubic crystals made the holes' density-of-states mass 1.8 times lighter.", "The remaining notes are on the crystal's structure and ground state.", "The gap of a halide in r²SCAN+rVV10 is typically 25 to 35% too narrow, by our tests."], "structure": {"cell": {"a": 10.859}, "sites": [["Cs", "8c", 0.25, 0.25, 0.25], ["K", "4a", 0, 0, 0], ["In", "4b", 0.5, 0.5, 0.5], ["Cl", "24e", 0.2688, 0, 0]], "relaxed_in": "r²SCAN+rVV10", "starting_structure": "a calculated one from the Materials Project"}, "values": {"electron_mass_mₑ": 0.57, "electron_density_of_states_mass_mₑ": 0.55, "effective_density_of_conduction_states_at_300_K_per_cm3": 1e+19, "conduction_bottom_at": "Γ", "distance_to_the_next_conduction_band_eV": 2.02, "hole_mass_mₑ": 3.1, "hole_density_of_states_mass_mₑ": 10, "effective_density_of_valence_states_at_300_K_per_cm3": 8.5e+20, "valence_top_at": "Γ", "distance_to_the_next_valence_band_eV": 0.0}, "ground_state": {"method": "r²SCAN+rVV10", "program": "dft", "energy_above_hull_meV_per_atom": 0, "magnetic_order": "none"}, "notes_on_the_results": {"notes": ["Three bands meet at the valence top, to within 5 meV."]}, "run_times": {"this_property": ["r²SCAN+rVV10 single point with band energies, 2 runs (10 atoms, 3×3×3 k-mesh): 8 s (bands at 3 k-points) and 10 s (bands at 16 k-points) on 4 vCPUs (Intel Xeon).", "r²SCAN+rVV10 single point with band energies, 4 runs (10 atoms, 3×3×3 k-mesh): from 5 s (bands at 84 k-points) to 12 s (bands at 74 k-points) on 16 vCPUs, summing to 35 s.", "BoltzTraP2, band interpolation and Boltzmann transport (10 atoms, 7 bands, 149 irreducible k-points): 5 s on 4 vCPUs (AMD EPYC).", "Together these used 11 vCPU-minutes."]}}